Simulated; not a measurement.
{"formula": "LiGdRhSb", "space_group": "F-43m", "property": "orbital make-up of the electronic states", "method": {"name": "r²SCAN, with Löwdin's projections of the states", "program": "our DFT code", "known_error": "In our tests on 61 crystals, our DFT code and VASP agreed within 0.05 eV on a centre and 1 point on a share nine times in ten, but another choice of orbitals often changes a share by 10 to 60% of itself, and typically moves a centre by 0.1 eV, or by 0.3 for an early metal's d and 0.7 for a metal's p."}, "notes": ["Our DFT code projects the states on free atoms' orbitals, made orthogonal by Löwdin's method, and our own script averages over energy, so counts and shares are approximate.", "A shell's centre is the mean energy of the middle 80% of its filled states, over all its element's atoms, and its marks are the means around their 10% and 90% points. Its count includes its share of the bonds, so a formally empty shell has one too.", "r²SCAN puts Gd's filled 4f states about 3 eV too high, and its empty ones too low.", "Energies are from the valence-band top, and states are counted down to −12 eV, or −17 for Gd 5d, Sb 5s and Sb 5p. A shell may have gaps between its marks, so its centre is a mean and needn't be a level. Weight in a distant band can pull a mark far out, and the centre too.", "The shares of the highest filled and the lowest empty state are means over any states that are degenerate with them. Those within 0.3 eV can differ, since a flatter band nearby can outweigh that state.", "The rest of the states lies in shells that aren't named, such as most elements' outer s, or in no orbital, as between the atoms. Most metals' empty p shells aren't projected on, so their neighbours' counts and shares take in part of that weight.", "The d shell of Gd is wide enough to take in part of the neighbours' states, so its weight in the filled states can be too high.", "These states are calculated without spin–orbit coupling, which would split Gd 4f and Sb 5p.", "The remaining notes are on the crystal's structure and ground state.", "r²SCAN can choose the wrong magnetic order, or give one to a crystal that really has none."], "caution": "The crystal's structure or ground state is in some doubt; see the notes after the results.", "values": {"filled_shells": {"Gd 5d": {"electrons_per_atom": 2.5, "centre_eV": -2.26, "lower_mark_eV": null, "upper_mark_eV": -0.4}, "Gd 4f": {"electrons_per_atom": 7.1, "centre_eV": -4.87, "lower_mark_eV": -4.9, "upper_mark_eV": -4.8}, "Rh 4d": {"electrons_per_atom": 8.5, "centre_eV": -2.13, "lower_mark_eV": -3.9, "upper_mark_eV": -0.9}, "Sb 5s": {"electrons_per_atom": 1.5, "centre_eV": -9.95, "lower_mark_eV": -10.3, "upper_mark_eV": -7.7}, "Sb 5p": {"electrons_per_atom": 3.7, "centre_eV": -3.35, "lower_mark_eV": -4.8, "upper_mark_eV": -0.8}}, "shares_within_0.3_eV_of_the_valence_band_top_percent": {"Gd 5d": 56, "Rh 4d": 20, "Sb 5p": 16, "Gd 4f": 1, "the rest": 7}, "shares_within_0.3_eV_of_the_conduction_band_bottom_percent": {"Rh 4d": 36, "Gd 5d": 24, "Sb 5p": 16, "Gd 4f": 7, "Sb 5s": 4, "the rest": 12}, "shares_of_the_highest_filled_state_percent": {"Gd 5d": 73, "Sb 5p": 12, "Rh 4d": 7, "Gd 4f": 1, "the rest": 7}, "shares_of_the_lowest_empty_state_percent": {"Rh 4d": 40, "Gd 5d": 18, "Sb 5p": 17, "Sb 5s": 8, "Gd 4f": 6, "the rest": 12}}, "structure": {"cell": {"a": 6.657}, "sites": [["Li", "4a", 0, 0, 0], ["Gd", "4c", 0.25, 0.25, 0.25], ["Rh", "4b", 0.5, 0.5, 0.5], ["Sb", "4d", 0.75, 0.75, 0.75]], "relaxed_in": "r²SCAN", "starting_structure": "a calculated one from the Alexandria database"}, "ground_state": {"method": "r²SCAN", "program": "our DFT code", "energy_above_hull_meV_per_atom": 46, "magnetic_order": "antiferromagnetic"}, "notes_on_the_results": {"notes": ["Part of Gd 5d lies far down, among the s bands, which pull its lower mark down to −6.4 eV, so that isn't given as a value.", "The remaining notes are on the crystal's structure and ground state.", "Without spin–orbit coupling, a narrow gap in r²SCAN of a compound of Sb, Te, Hg or Tl can be too wide as well as too narrow."]}, "run_times": {"this_property": ["Our DFT code, r²SCAN single point with density of states (8 atoms, 7×7×7 k-mesh, 14×14×14 k-mesh for the density of states, spin-polarised): 85 s on 16 vCPUs (Intel Xeon)."]}}